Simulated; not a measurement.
{"formula": "Np3As4", "space_group": "I-43d", "property": "phonon-limited electrical resistivity", "method": {"name": "An attempt at harmonic phonons and their coupling to each spin's electrons by linear response in PBEsol, without spin–orbit coupling, and then at the Boltzmann equation with the spins held as they came out, whose result our own script scales to the converged plasma energies", "program": "dft", "known_error": "It leaves out magnons and disorder of the spins, and in our tests it gave 0.24 to 0.79 times the measured resistivities of seven magnets that are ordered at 300 K, and Fe's current a polarisation of 21%, against 77% measured in a film (arXiv:2412.20531), but no crystal in those tests has f electrons among its bands. Those runs had passed the checks that this one failed."}, "notes": ["Magnons and disorder of the spins are left out. They add to the resistivity and mix the two spins' currents, the more so the nearer the ordering temperature is, which isn't calculated here. PBEsol treats the f electrons of Np as ordinary band electrons, which is wrong where they are nearly localised. Spin–orbit coupling, which mixes the spins, is left out too, and may matter with Np.", "These numbers are for spins that are held in order, which can itself make directions differ. If the real crystal orders only below 300 K, or not at all, then at 300 K its current isn't polarised, and any disordered moments may scatter more than the phonons do.", "It's in PBEsol since we don't run r²SCAN's linear response on magnets.", "The remaining notes are on the crystal's structure and ground state.", "A partly filled 5f shell has several states in r²SCAN, and a calculation can end in one that is up to 0.1 eV per atom above the lowest, with another gap and another ranking of the magnetic orders. In our tests, r²SCAN's volumes for metals with moments on uranium, plutonium or americium ran from 6% too small to 15% too large.", "The ground state's moments on neptunium are the spins alone, without the orbital moments that spin–orbit coupling brings. The real moments on neptunium, and their order, may be quite different, and in many such metals they vanish.", "DFT can miss strong correlation in the 5f bands of neptunium, so the real states at the Fermi level may be quite different.", "r²SCAN can give a metal moments that are too large, or that the real one lacks, and can choose the wrong order."], "caution": "Some of these results are doubtful; see the notes after them.", "structure": {"cell": {"a": 8.674}, "sites": [["Np", "12a", 0.375, 0, 0.25], ["As", "16c", 0.0778, 0.0778, 0.0778]], "relaxed_in": "r²SCAN", "starting_structure": "a calculated one from the Materials Project"}, "values": {"resistivity_300K_microohm_cm": null}, "ground_state": {"method": "r²SCAN", "program": "dft", "energy_above_hull_meV_per_atom": 33, "magnetic_order": "antiferromagnetic"}, "notes_on_the_results": {"notes": ["No value is given. It is a semimetal or a poor metal, with a plasma energy of 0.71 eV and 3.82 states per eV per atom in PBEsol for both spins together, whose few or slow carriers depend too much on the functional and the mesh.", "Its electrons' mean free path would be only a few atomic spacings, where the Boltzmann equation fails. The run's numbers follow all the same. They may be far off.", "The DFT code relaxed the crystal again in PBEsol, starting from the ground state's magnetic order, where its volume is 10.3% smaller. The moments within its atoms' spheres are 11% below the ground state's. Linear response gave its harmonic phonons and their coupling to each spin's electrons, on a mesh that stands for a supercell 12 Å wide.", "With the spins held as they came out, the Boltzmann equation gives a perfect crystal 843 μΩ cm from phonons at 300 K, as the inverse of its mean conductivity. Its principal values are 709, 877 and 989. The mean free path, weighted by the current, is 0.612 nm. That is so short that a real crystal's resistivity would begin to saturate.", "Carriers, in PBEsol: those of each spin have a plasma energy of 0.50 eV and 1.91 states per eV per atom, with λ = 0.38 and λ_tr = 0.39. λ_tr counts each collision by how much it turns the current.", "By Ziman's formula, each spin's conductivity goes as its plasma energy squared over λ_tr. If only phonons scatter, and no collision flips a spin, the current's spin polarisation is then 0% in size in the mean over directions, and up to 22% along the best one. It has no sign, since neither spin is clearly the majority.", "By Drude's formula, the resistivity is scaled from the plasma energies on the Fermi surface's mesh to the converged ones. On half as many points along each axis of that mesh, it differs by up to 11%. For a spin that carries much of the current, the density of states on the mesh for the Fermi surface is 6% above the converged one, so λ is probably about as much too high. The phonons' own mesh wasn't refined. At q = (0.5, 0, 0.5), q = (0.5, 0.5, 0) and q = (0.5, −0.5, 0) in the reciprocal axes of the cell that is given, where a distortion would double the primitive cell, the phonons are merely interpolated, so an instability there could be missed.", "The remaining notes are on the crystal's structure and ground state.", "In its magnetic order, a distortion strains the crystal by up to 0.8% and shifts atoms by up to 0.02 Å, which is averaged out in the structure that is given."]}, "run_times": {"this_property": ["PBEsol single point (14 atoms, 3×3×3 k-mesh, spin-polarised): 2.3 min on 4 vCPUs (Intel Xeon).", "PBEsol single point (14 atoms, 288 k-points, spin-polarised): 4.8 min on 16 vCPUs (Intel Xeon).", "PBEsol relaxation (14 atoms, 5×5×5 k-mesh, spin-polarised, 6 steps): 3.4 min on 16 vCPUs (AMD EPYC).", "PBEsol DFPT electron–phonon coupling with its ground state and Boltzmann resistivity (14 atoms, 108 k-points, 4-point q-mesh, 2,048-point fine k- and q-mesh, spin-polarised): 8.1 h on 60 vCPUs (Intel Xeon).", "Together these used 486 vCPU-hours."]}}